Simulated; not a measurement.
{"formula": "Be3(PO4)2", "space_group": "C2/c", "property": "band gap", "method": {"name": "HSE06, without phonons or spin–orbit coupling, but for the values that name the coupling", "program": "dft"}, "notes": ["HSE06's band edges were sought on its k-mesh, at points where the ground state's bands lie at or near their edges, and where its own levels pointed to a narrower gap. So a place that symmetry doesn't fix is usually taken from those bands, and is only rough.", "Coordinates of k are in the reciprocal axes of the conventional cell."], "values": {"band_gap_eV": 8.6, "gap_type": "indirect", "valence_top_at": "near k = (1, 0.16, 0)", "conduction_bottom_at": "Γ", "least_direct_gap_eV": 8.73, "least_direct_gap_at": "Γ", "band_gap_with_spin_orbit_eV": 8.6}, "structure": {"cell": {"a": 7.579, "b": 5.056, "c": 13.548, "beta": 104.61}, "sites": [["Be", "4e", 0, 0.06, 0.25], ["Be", "8f", 0.0344, 0.3281, 0.0623], ["P", "8f", 0.2098, 0.144, 0.6281], ["O", "8f", 0.0859, 0.2652, 0.3515], ["O", "8f", 0.0963, 0.3612, 0.5578], ["O", "8f", 0.1559, 0.1224, 0.7277], ["O", "8f", 0.1833, 0.1117, 0.069]], "relaxed_in": "r²SCAN", "starting_structure": "a guess, made by putting other elements into another crystal's structure, and relaxing or resizing it with learned potentials"}, "ground_state": {"method": "r²SCAN", "program": "dft", "energy_above_hull_meV_per_atom": 0, "band_gap_eV": 7.39, "magnetic_order": "none"}, "notes_on_the_results": {"notes": ["Spin–orbit coupling doesn't change the gap in r²SCAN on this structure, and so is taken not to change HSE06's."], "on_the_method": {"known_error": "In our tests on 19 crystals other than halides to which it gave over 6 eV, HSE06 missed the measured gap, mostly an edge of absorption, by 0.65 eV on average, and was usually too narrow."}}, "run_times": {"this_property": ["HSE06 single point with band energies (26 atoms, 30 k-points, bands at 6 k-points): 36 s on 16 vCPUs (Intel Xeon).", "r²SCAN+SOC single point with band energies (26 atoms, 36 k-points, with a search for the band edges over many further k-points): 27 s on 16 vCPUs (Intel Xeon).", "Together these used 17 vCPU-minutes.", "Of these, the runs added for a study of the band edges with spin–orbit coupling (methods run: r²SCAN+SOC) used 7.2 vCPU-minutes.", "A calculation may also rest on runs that weren't added for it."]}}